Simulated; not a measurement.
{"formula": "CdSnSbP", "space_group": "Cc", "property": "point defect", "of": {"defect": "C on P's site"}, "method": {"name": "DD-RSH-CAM supercell at one k-point, with the atoms held where r²SCAN+rVV10 left them after a search in PBEsol, and corrected for its size", "program": "VASP 6.6.1, with our DFT code for the band gap and the permittivities, and pydefect 0.10.1 for the correction", "known_error": "Four deep acceptors' levels were 0.4 to 1.2 eV deeper than measured."}, "notes": ["Those differ slightly, which adds to the error of any difference between the runs, and can by itself fail a check.", "Charges from +1 to −1 were calculated, in a supercell of 48 atoms whose images lie 11.5 Å apart. There, at one mean-value k-point, away from Γ, VASP relaxed eleven defect structures with PBEsol, and then, with r²SCAN+rVV10, the best at each charge that the defect held. A relaxation stops, often at its first step in the second functional, once it is predicted to gain under 4 meV more in the first or 8 meV in the second, and that gain is counted. One that runs out of steps may have up to 50 meV left. The size correction (after Kumagai and Oba) uses a static permittivity of 13.7 to 14.7 by axis, from our DFT code's perturbation theory with r²SCAN. That functional gives this crystal a direct gap of only 0.31 eV, so the permittivity is a rough one, from a coarse k-mesh that avoids the points of high symmetry.", "Only the nearest neighbours are listed, so longer bonds may be left out.", "A shallow level's depth isn't the hybrid's own, since the model takes its mass and permittivity from the study in r²SCAN."], "caution": "Some of these results are doubtful; see the notes after them.", "values": {"host_band_gap_eV": 0.58, "stable_charges": [0, -1], "transition_levels": [{"charges": "0/-1", "above_valence_band_eV": 0.02, "below_conduction_band_eV": 0.56, "kind": "shallow acceptor"}]}, "structure": {"cell": {"a": 8.801, "b": 8.81, "c": 7.432, "beta": 125.24}, "sites": [["Cd", "4a", 0, 0.1485, 0], ["Sn", "4a", 0.0355, 0.3877, 0.5012], ["Sb", "4a", 0.1457, 0.121, 0.7504], ["P", "4a", 0.1446, 0.3806, 0.251]], "relaxed_in": "r²SCAN+rVV10", "starting_structure": "a calculated one from the Open Quantum Materials Database"}, "ground_state": {"method": "r²SCAN+rVV10", "program": "our DFT code", "energy_above_hull_meV_per_atom": 20, "magnetic_order": "none"}, "notes_on_the_results": {"notes": ["VASP then ran DD-RSH-CAM on two of the defect's structures and on the perfect cell, with the atoms held. Those are the states that were stable in r²SCAN or might become so, and the hybrid hasn't tested any other charge. The valence-band top is the perfect cell's highest level, moved by r²SCAN's step from its k-point to the true top, and the gap of 0.6 eV is DD-RSH-CAM's by our DFT code. These values leave out spin–orbit coupling, which narrows the ground state's gap by 0.07 eV. DD-RSH-CAM's share of exact exchange falls from 100% at short range to 7% at long range, which is the inverse of the crystal's electronic permittivity, and is half way between at 0.4 Å.", "As the Fermi level rises through the gap, the defect's charge goes from 0 to −1. (0/−1) is shallow: no deeper state of its hole was found, and a hydrogen-like model with a calculated band mass of 0.26 free-electron masses binds it by roughly 0.018 eV. No positive state was found to be stable in the gap.", "Counting from the valence-band top, the study from r²SCAN+rVV10's energies, in HSE06's gap of 0.6 eV, has (0/−1) shallow, about 0.018 eV from the valence-band top by a hydrogen-like model.", "At a charge of −1, it has 2 Sn at 2.17 Å and 2 Cd at 2.25 Å, where P had 2 Sn at 2.54 Å and 2 Cd at 2.56 Å.", "In DD-RSH-CAM some of the charge is in a band at a charge of 0, so that state is left out.", "These further numbers aren't settled. A state at a charge of 0 isn't counted, since some of the charge is in a band. If it is counted, then by DD-RSH-CAM's own states, at 0 and −1, (0/−1) lies 0.05 eV inside the valence band. The energy of so spread a hole depends on the cell. At its one k-point, the perfect crystal's highest filled level lies 0.33 eV below the valence-band top, and the hole gains up to 0.12 eV by exchange with itself.", "The remaining notes are on the crystal's structure and ground state.", "In r²SCAN+rVV10, a gap as narrow as this crystal's is often half the real one, or less."]}, "run_times": {"this_property": ["Our DFT code, r²SCAN DFPT permittivity and Born charges with their ground state (8 atoms, 180 k-points, further k-points of its own for the field's response): 3.2 min on 16 vCPUs (AMD EPYC).", "Our DFT code, RPA@r²SCAN dielectric matrix at one q-point with its ground state (8 atoms, 2 k-points, 982 empty bands, 150 eV screening cutoff): 18 s on 16 vCPUs (AMD EPYC).", "Our DFT code, DD-RSH-CAM single point (8 atoms, 75 k-points): 2.1 min on 16 vCPUs (AMD EPYC).", "Our DFT code, DD-RSH-CAM's screened stand-in single point with band energies, 2 runs (8 atoms, 75 k-points): 3.0 min (bands at 4 k-points) and 3.9 min (bands at 5 k-points) on 16 vCPUs (AMD EPYC).", "Our DFT code, r²SCAN single point, 2 runs (8 atoms): 9 s (36 k-points) and 16 s (180 k-points) on 4 vCPUs (Intel Xeon 6975P-C).", "Our DFT code, r²SCAN single point with band energies, 5 runs (8 atoms): from 8 s (100 k-points, bands at 1 k-point) to 52 s (100 k-points, bands at 177 k-points) on 4 vCPUs, summing to 1.8 min.", "Our DFT code, HSE06 single point with band energies (8 atoms, 75 k-points, bands at 4 k-points): 2.3 min on 16 vCPUs (AMD EPYC).", "Our DFT code, r²SCAN DFPT permittivity and Born charges with their ground state (8 atoms, 32 k-points): 2.9 min on 4 vCPUs (AMD EPYC 9R45).", "Our DFT code, r²SCAN DFPT Γ-point phonons with their ground state (8 atoms, 32 k-points): 21 min on 4 vCPUs (AMD EPYC 9R45).", "pydefect, finite-size charge corrections, 12 runs: 2 to 3 s each on 4 vCPUs, summing to 31 s.", "Its runs, timed or not, include those on the perfect crystal, and the semilocal search for the defect's structures."]}}